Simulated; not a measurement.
{"formula": "AgCuGa2Te2Se2", "space_group": "C2", "property": "Pockels effect", "method": {"name": "r²SCAN perturbation theory for χ⁽²⁾, the Raman tensors and the Born charges, and r²SCAN+rVV10 finite displacements for the vibrations at Γ, in a clamped cell at 0 K and at low optical frequency", "program": "The DFT code, with our own scripts for combining those by Veithen, Gonze and Ghosez's formula", "known_error": "The error of these figures isn't known, since our tests against measurement counted no such run."}, "notes": ["Copper's filled 3d levels lie too high in r²SCAN, which often makes the gap far too narrow, so the electrons' response may be several times too large.", "The values leave out spin–orbit coupling.", "The remaining notes are on the crystal's structure and ground state.", "r²SCAN+rVV10 puts Cu's and Ag's filled d levels too high, so such a compound's gap is typically 0.6 to 1.1 eV too narrow, and can close.", "With spin–orbit coupling a gap in r²SCAN+rVV10 is usually too narrow, so it needn't be nearer the real one than the gap without."], "caution": "Some of these results are doubtful; see the notes after them.", "values": {"largest_r_pm_per_V": null, "largest_n3r_pm_per_V": null, "largest_n3r_over_the_permittivity_along_the_field_pm_per_V": null}, "structure": {"cell": {"a": 8.38, "b": 11.56, "c": 5.911, "beta": 134.21}, "sites": [["Ag", "2a", 0, 0, 0], ["Cu", "2b", 0, 0.7792, 0.5], ["Ga", "2a", 0, 0.5096, 0], ["Ga", "2b", 0, 0.2717, 0.5], ["Te", "4c", 0.2378, 0.6477, 0.9853], ["Se", "4c", 0.2315, 0.3855, 0.466]], "relaxed_in": "r²SCAN+rVV10", "starting_structure": "a calculated one from the Materials Project"}, "ground_state": {"method": "r²SCAN+rVV10", "program": "dft", "energy_above_hull_meV_per_atom": 34, "magnetic_order": "none"}, "notes_on_the_results": {"notes": ["This run failed a check, so its figures are only in these notes, as calculated, and aren't given as values. In r²SCAN+rVV10 the least direct gap is only 0.60 eV, under our limit of 0.7 eV, below which a response of third order depends strongly on the gap, and may not be converged.", "The electrons' response keeps r²SCAN's own gap, which is about 0.6 eV on its k-mesh, though a mesh can miss the band edges. The cell is clamped, as above its acoustic resonances, so the part that a piezoelectric strain adds is left out.", "r in pm/V, with its electrons' and its ions' parts in brackets, and x along a, y along b and z normal to both: r₄₃ = +6.33 (+5.98, +0.35), r₃₂ = +5.83 (+5.93, −0.09), r₆₁ = −4.14 (−3.21, −0.93), r₁₂ = −3.14 (−3.24, +0.11), r₆₃ = +1.22 (+1.19, +0.03), r₅₂ = +1.11 (+1.14, −0.03), and the other independent entries are smaller.", "The largest coefficient for any polarisation of the light and direction of the field is 7.35 pm/V, for light polarised at θ = 38° from z and φ = 80° from x, and a field at θ = 32° from z and φ = 84° from x. The clamped permittivity along that field is 12.3.", "Of that coefficient, taken as positive, the electrons give +7.11 pm/V and the ions +0.24. The ions' largest part comes from the vibration at 163 cm⁻¹ (+0.26 pm/V, with its kinetic energy 47% on Cu and 38% on Te).", "The electrons' refractive index n at low frequency is 3.138 for light polarised at θ = 69° from z and φ = 0° from x; 3.165 along b; 3.189 at θ = 21° from z and φ = 180° from x (x lies along a, and z is normal to a and b). A field E changes the refractive index n by −n³rE/2.", "The product n³r reaches 235 pm/V, for about the same light and field as r.", "The ratio of n³r to the clamped permittivity along the field reaches 19.1 pm/V, for about the same light and field as r."]}, "run_times": {"this_property": ["r²SCAN DFPT Raman tensors and χ⁽²⁾ with their ground state (8 atoms, 4×4×4 k-mesh, 576-point k-mesh for the density and further k-points of its own for the field's response): 26 min on 16 vCPUs (AMD EPYC).", "r²SCAN+rVV10 finite-difference Γ-point phonons with their ground state (8 atoms, 200 k-points): 4.3 min on 16 vCPUs (AMD EPYC).", "r²SCAN DFPT permittivity and Born charges with their ground state (8 atoms, 200 k-points, further k-points of its own for the field's response): 1.9 min on 16 vCPUs (AMD EPYC).", "Together these used 8.7 vCPU-hours."]}}